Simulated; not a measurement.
{"formula": "KYb3F10", "space_group": "Fm-3m", "property": "Bader charges", "method": {"name": "r²SCAN, with Bader's analysis of the density", "program": "our DFT code", "known_error": "In our tests on over 100 crystals, our DFT code's and VASP's mean charges of an element differed by 0.01 e in the median, and by about 0.3 e at most, in perchlorates, where our DFT code's match a calculation with all the electrons."}, "notes": ["A Bader charge is not an oxidation state: in a salt it's usually smaller, and in an alloy it also counts how the atoms share the space.", "Our own script averages the atoms' charges, and gives any maximum of the density on a bond between two like atoms of a non-metal or metalloid to those atoms.", "The values leave out spin–orbit coupling.", "The remaining notes are on the crystal's structure and ground state.", "r²SCAN binds trivalent Yb too weakly, by about 0.6 eV for each Yb atom beyond its usual error, and divalent YbCl₂ by 0.4, in our tests against measurement. It also puts Yb's filled 4f levels too high, which narrows the gap of a compound of divalent Yb or closes it.", "Beside the open 4f shell of trivalent Ce, Eu or Yb, the gap in r²SCAN usually opens at the 4f levels, and was 4 to 8 times too narrow in our tests on five oxides.", "With spin–orbit coupling a gap in r²SCAN is usually too narrow, so it needn't be nearer the real one than the gap without.", "r²SCAN can choose the wrong magnetic order, or give one to a crystal that really has none."], "caution": "The crystal's structure or ground state is in some doubt; see the notes after the results.", "values": {"mean_charges_e": {"K": 0.92, "Yb": 2.36, "F": -0.8}, "mean_basin_volumes_Å3": {"K": 18.6, "Yb": 11.4, "F": 13.1}}, "structure": {"cell": {"a": 11.385}, "sites": [["K", "8c", 0.25, 0.25, 0.25], ["Yb", "24e", 0.2597, 0, 0], ["F", "32f", 0.3877, 0.3877, 0.3877], ["F", "48h", 0, 0.1655, 0.1655]], "relaxed_in": "r²SCAN", "starting_structure": "a measured one from the Crystallography Open Database"}, "ground_state": {"method": "r²SCAN", "program": "our DFT code", "energy_above_hull_meV_per_atom": 0, "magnetic_order": "ferromagnetic", "kind_of_order_is_decided_in_this_method": false}, "notes_on_the_results": {"notes": ["The remaining notes are on the crystal's structure and ground state.", "The magnetic order is undecided, since the lowest states are too close to rank with confidence.", "The ground state's band edges weren't searched for again with spin–orbit coupling, so its gap with that may be too wide."]}, "run_times": {"this_property": ["Our DFT code, r²SCAN single point with Bader charges (28 atoms, 128 k-points, spin-polarised): 28 s on 16 vCPUs (AMD EPYC)."]}}